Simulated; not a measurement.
{"formula": "RbMnF3", "space_group": "Pm-3m", "property": "the electronic and static permittivities, Born charges and optical vibrations at Γ", "method": {"name": "the dielectric response, starting from the crystal as relaxed in r²SCAN+D3", "program": "our DFT code", "run_in": "r²SCAN+D3, with HSE06's ε∞", "as_run": ["Our DFT code calculated the vibrations at Γ and the Born charges in r²SCAN+D3, from the forces and the Berry phases with atoms moved, for the relaxed crystal, in its magnetic order. Perturbation theory here doesn't take that functional with spin, so the electronic permittivity is HSE06's, on the same structure. In our tests HSE06's electronic permittivity was 5% below the measured one in MnO, and 7 to 25% below PBEsol+U's in four oxides."], "by_quantity": ["birefringence: HSE06, on the structure from r²SCAN+D3, of the electrons alone, at long wavelengths; in size", "electronic permittivity: HSE06, on the structure from r²SCAN+D3", "refractive index: HSE06, on the structure from r²SCAN+D3, of the electrons alone, at long wavelengths"], "in_general": "Perturbation theory gives the electronic permittivity and, except in most magnets, the Born charges. Where it can't take the ground state's functional, another stands in. Harmonic vibrations give the ions' part. Against measurements, r²SCAN's electronic permittivity was typically 5% off (HSE06's 2%), at worst 31% high or 66% low, and the top frequency 3%. Across 120 crystals, r²SCAN's static permittivity was typically 4% off below 20, and 21% above. Our DFT code gives the electrons' response and force constants. A repeat uses VASP. Our own scripts take slopes where runs give only forces or Berry phases, impose symmetry and sum rules, find the modes, and apply Gonze and Lee's formulas."}, "notes": ["Our DFT code calculated the vibrations at Γ and the Born charges in r²SCAN+D3, from the forces and the Berry phases with atoms moved, for the relaxed crystal, in its magnetic order. Perturbation theory here doesn't take that functional with spin, so the electronic permittivity is HSE06's, on the same structure. In our tests HSE06's electronic permittivity was 5% below the measured one in MnO, and 7 to 25% below PBEsol+U's in four oxides."], "structure": {"cell": {"a": 4.221}, "sites": [["Rb", "1a", 0, 0, 0], ["Mn", "1b", 0.5, 0.5, 0.5], ["F", "3c", 0, 0.5, 0.5]], "relaxed_in": "r²SCAN+D3", "starting_structure": "a calculated one from the Materials Project"}, "values": {"electronic_permittivity": "2.27 (in HSE06, on the structure from r²SCAN+D3)", "static_permittivity": 7.8, "refractive_index": "1.507 (in HSE06, on the structure from r²SCAN+D3)", "birefringence": "0 (in HSE06, on the structure from r²SCAN+D3)", "lowest_optical_vibration_at_Γ_in_cm⁻¹": "110 (in r²SCAN+D3)", "highest_vibration_at_Γ_without_the_longitudinal_shift_in_cm⁻¹": "381 (in r²SCAN+D3)", "highest_vibration_at_Γ_with_the_longitudinal_shift_in_cm⁻¹": 472}, "notes_on_the_results": {"notes": ["Electronic permittivity ε∞, with the ions held: 2.27. Well below the gap and above the vibrations, the mean gives a refractive index of 1.507.", "Born charges in e, as means over directions: Rb +1.25, Mn +2.40, F −1.22 (principal values −1.79, −0.93 and −0.93).", "Static permittivity, with the ions free and the cell held: 7.78. Of the 5.51 that the ions add to the mean, 3.03 comes from the vibration at 188 cm⁻¹ (kinetic energy 64% F and 36% Mn), 1.62 from that at 110 cm⁻¹ (57% Rb, 22% Mn and 21% F) and 0.86 from that at 381 cm⁻¹ (86% F and 14% Mn). The polar vibrations' mean frequency, weighted by what each adds and taken over inverse squares, is 156 cm⁻¹.", "Optical vibrations at Γ, without the longitudinal shift, in cm⁻¹: 110* (×3), 149 (×3), 188* (×3), 381* (×3). Those marked * are infrared-active. The lowest one's kinetic energy is 57% Rb, 22% Mn and 21% F, and the highest one's 86% F and 14% Mn. With the field that a long polar wave brings, the highest frequency in any direction is 472 cm⁻¹, and that vibration's kinetic energy is 74% F and 25% Mn.", "For comparison, the crystal was relaxed again and calculated wholly in PBEsol, with a U of 3.9 eV on Mn, without dispersion forces. Its volume there is 1.4% larger. That gives a mean electronic permittivity of 2.45 and a static one of 9.28, with the lowest vibration at 96 cm⁻¹."]}, "run_times": {"this_calculation": ["Our DFT code, r²SCAN+D3 finite-difference Γ-point phonons with their ground state (10 atoms, 4×4×4 k-mesh, spin-polarised): 48 s on 16 vCPUs (AMD EPYC).", "Our DFT code, r²SCAN+D3 single point with Berry-phase polarisation, 5 runs (10 atoms, 4×4×4 k-mesh, spin-polarised): 20 to 49 s each on 4 vCPUs, summing to 3.3 min.", "Our DFT code, HSE06 single point (10 atoms, 16 k-points, spin-polarised): 30 s on 16 vCPUs (Intel Xeon).", "Our DFT code, HSE06 DFPT permittivity and Born charges with their ground state (10 atoms, 16 k-points, spin-polarised): 30 s on 16 vCPUs (AMD EPYC).", "Our DFT code, PBEsol+U single point, 2 runs (10 atoms, spin-polarised): 3 s (4×4×4 k-mesh) and 14 s (7×7×7 k-mesh) on 4 vCPUs.", "Our DFT code, PBEsol+U relaxation (10 atoms, 4×4×4 k-mesh, spin-polarised, 4 steps): 8 s on 4 vCPUs (AMD EPYC).", "Our DFT code, PBEsol+U single point with band energies, 2 runs (10 atoms, 7×7×7 k-mesh, spin-polarised): 8 s (bands at 12 k-points) and 11 s (bands at 33 k-points) on 4 vCPUs (AMD EPYC).", "Our DFT code, PBEsol+U DFPT Γ-point phonons, permittivity and Born charges with their ground state (10 atoms, 4×4×4 k-mesh, spin-polarised): 2.5 min on 4 vCPUs (Intel Xeon).", "Together these used 55 vCPU-minutes."]}}